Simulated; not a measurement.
{"title": "P in place of Ge, by its depth in H-covered Ge(110)", "sort": "surface segregation", "process": "epitaxy on Ge from the vapour, or its doping, pretreatment or contamination", "equation": "P (deep) + Ge (shallow) → P (shallow) + Ge (deep)", "surface": "H-covered Ge(110): unreconstructed. Each dangling bond bears H.", "series": [{"series": "surface segregation, as the crystal changes (dopant: P; face: (110); cover: H)", "what_changes": "the crystal", "here": "Ge"}, {"series": "surface segregation, as the dopant changes (crystal: Ge; face: (110); cover: H)", "what_changes": "the dopant", "here": "P"}, {"series": "surface segregation, as the face changes (dopant: P; crystal: Ge; cover: H)", "what_changes": "the face", "here": "(110)"}, {"series": "surface segregation, as the cover changes (dopant: P; crystal: Ge; face: (110))", "what_changes": "the cover", "here": "H"}], "method": {"slab": "The slab has 9 atomic layers, and was built at the bulk's r²SCAN+rVV10 lattice constants. Its lowest layer is held, as is the underside's ending of H. The top's reconstruction and cover were chosen, and weren't tested against others. The dopant was relaxed from the lattice's sites. No other form, such as an interstitial, was searched for. For this record DFT relaxed all but the 24 held atoms of the slab's 132 (Ge₁₀₇PH₂₄), in a periodic cell of 12.00 by 11.31 Å at 90° (1.36 nm²) that is 32.5 Å high.", "dft": "Plane-wave PAW DFT in our DFT code, with a cutoff of 510 eV (around which the plane waves fade out), a 2×2 mesh of k-points shifted from Γ by 0.5 and 0.5 of a step, Gaussian smearing of 0.02 eV and a dipole correction. Each gas is one molecule in a box, at the same cutoff. Structures were converged on r²SCAN+rVV10's own forces, to 0.03 eV/Å unless a doubt says otherwise, by our optimiser, in which a learned potential only chooses the next point. Each energy is then a single point with a search for lower electronic states, magnetic ones included. The values in HSE06-D3(BJ), rev-vdW-DF2, RPBE and ωB97M-V are such single points on r²SCAN+rVV10's structures, and not those methods' own minima or saddles. RPBE has no dispersion term, so can put a state that dispersion binds, as it does a large adsorbed molecule, far too high.", "search": "Each slab was relaxed by DFT from the built lattice, with no search for rebuilt forms, so a lower form may exist."}, "known_errors": ["This sort of step missed our check against measurements. Against 6 measured segregation enthalpies on Si(001) and Ge(001), r²SCAN+rVV10 was off by 0.29 eV on average (53% of their mean size), and too low in 4. On the same structures the error was 0.30 eV (53%) in HSE06-D3(BJ), 0.26 eV (47%) in rev-vdW-DF2, 0.28 eV (51%) in RPBE. Of 9 differences over 0.3 eV between those cases, r²SCAN+rVV10 had the right sign in 8, and was off by 0.39 eV (72%) on average. The references are all one laboratory's, from growth that may not have reached equilibrium, and no compound was checked.", "On our structures, mostly of non-metals, VASP's single points repeated 133 of r²SCAN+rVV10's barriers to 0.008 eV on average (1% of their mean size), and 159 reaction energies to 0.012 eV (1%). A finer k-mesh moved such values by under 0.01 eV on average (under 1%), and by 0.17 eV at most.", "Segregation energies can depend more on the k-mesh than that average, where the dopant gives a carrier. A dopant can also give its carrier to the surface's own states, and its energy then needn't have levelled off by the deep reference's layer.", "Energies are electronic ones, extrapolated to no smearing, with no zero-point, thermal or entropy terms and no spin–orbit coupling. They hold for this slab and coverage, and the slab's size wasn't varied for this case."], "values": [{"quantity": "segregation energy to the top atomic layer", "definition": "The neutral slab's energy with the P atom there, less that with it in the sixth atomic layer, so it's negative where the shallower site is favoured. There is one P atom to 136 Å² of the face, so neither state is the dilute bulk's. In a covered site the P atom starts bonded to that site's H.", "eV": {"r²SCAN+rVV10": -0.06, "HSE06-D3(BJ)": -0.12, "rev-vdW-DF2": 0.06, "RPBE": 0.09}, "agreement": "The slab's 3 methods with dispersion disagree on the sign, and span 0.18 eV. RPBE, without dispersion, has the opposite sign to r²SCAN+rVV10."}, {"quantity": "segregation energy to the second atomic layer", "definition": "As for the value before, at this site.", "eV": {"r²SCAN+rVV10": 0.01, "HSE06-D3(BJ)": -0.04, "rev-vdW-DF2": 0.09, "RPBE": 0.13}, "agreement": "The slab's 3 methods with dispersion disagree on the sign, and span 0.13 eV."}, {"quantity": "segregation energy to the third atomic layer", "definition": "As for the value before, at this site.", "eV": {"r²SCAN+rVV10": 0.02, "HSE06-D3(BJ)": 0.01, "rev-vdW-DF2": 0.03, "RPBE": 0.04}, "agreement": "The slab's 3 methods with dispersion agree on the sign, and span 0.02 eV."}, {"quantity": "segregation energy to the fourth atomic layer", "definition": "As for the value before, at this site.", "eV": {"r²SCAN+rVV10": 0.0, "HSE06-D3(BJ)": 0.0, "rev-vdW-DF2": 0.0, "RPBE": 0.0}, "agreement": "The slab's 3 methods with dispersion span 0.00 eV."}, {"quantity": "segregation energy to the top atomic layer, with that site's H gone to the gas as ½ H₂", "definition": "The energy of the slab with a bare P atom in its top layer and of half a H₂ molecule, less that of the wholly covered slab with the P atom in the sixth atomic layer.", "eV": {"r²SCAN+rVV10": -1.2, "HSE06-D3(BJ)": -1.3, "rev-vdW-DF2": -1.0, "RPBE": -1.13}, "agreement": "The slab's 3 methods with dispersion agree on the sign, and span 0.30 eV, or 25% of r²SCAN+rVV10's value. RPBE, without dispersion, has the same sign as r²SCAN+rVV10."}], "notes": ["HSE06-D3(BJ)'s values are less sure, since the program warned of the state “P in the third atomic layer”, the state “P in the fourth atomic layer” and the state “P in the sixth atomic layer” (gap may close)."], "states": {"about": "All of these are r²SCAN+rVV10's, unless a key names another method. An atom's number is its place in the cell, and a bonded neighbour is any atom within about 1.3 times the sum of the covalent radii, which at a saddle can be a mere contact. Bader's charges are left out where their basins were doubtful, and on a slab with covalent bonds between like atoms, where their signs can mislead. Löwdin's are on another scale, and are too positive by the electrons that their orbitals miss, as their mean shows. Atoms' moments are Hirshfeld's. A slab's gap and edges are those of the whole thin slab at its k-points, surface states and underside included, so they aren't the material's own. Those points omit Γ, so they can overstate even the slab's gap, and serve only to compare states. Where a molecule has no bound empty level, its LUMO is a state of its box. The dipole is the whole cell's, and is positive where its positive end is on top.", "each": [{"state": "P in the top atomic layer", "formula": "Ge₁₀₇PH₂₄", "forms_relaxed_by_dft": 1, "bonded_neighbours_Å": {"P8": "H131 1.42, Ge5 2.40, Ge4 2.40, Ge20 2.42"}, "loewdin_charges_e": {"P8": 0.11, "mean of all atoms": 0.03}, "moments_muB": {"cell": 1.0, "P8": 0.11}, "gap_eV": {"r²SCAN+rVV10": 0.14, "HSE06-D3(BJ)": 0.26}, "band_edges_from_the_vacuum_eV": {"r²SCAN+rVV10": {"highest_filled": -3.15, "lowest_empty": -3.01}, "HSE06-D3(BJ)": {"highest_filled": -3.08, "lowest_empty": -2.83}}, "dipole_e_Å": 0.19, "positions_Å": "Ge4 1.96 4.20 23.18; Ge5 6.04 4.20 23.18; P8 4.00 5.44 22.93; Ge20 4.00 7.10 21.17; H131 4.00 6.26 24.09"}, {"state": "P in the second atomic layer", "formula": "Ge₁₀₇PH₂₄", "forms_relaxed_by_dft": 1, "bonded_neighbours_Å": {"P20": "Ge8 2.35, Ge23 2.43, Ge22 2.43, Ge32 2.44"}, "loewdin_charges_e": {"P20": 0.03, "mean of all atoms": 0.03}, "moments_muB": {"cell": 1.0}, "gap_eV": {"r²SCAN+rVV10": 0.14, "HSE06-D3(BJ)": 0.27}, "band_edges_from_the_vacuum_eV": {"r²SCAN+rVV10": {"highest_filled": -3.25, "lowest_empty": -3.11}, "HSE06-D3(BJ)": {"highest_filled": -3.19, "lowest_empty": -2.92}}, "dipole_e_Å": 0.14, "positions_Å": "Ge8 4.00 5.82 23.00; P20 4.00 7.18 21.09; Ge22 1.98 8.52 21.26; Ge23 6.02 8.52 21.25; Ge32 4.00 5.64 19.21"}, {"state": "P in the third atomic layer", "formula": "Ge₁₀₇PH₂₄", "forms_relaxed_by_dft": 1, "bonded_neighbours_Å": {"P32": "Ge20 2.40, Ge28 2.44, Ge29 2.44, Ge44 2.44"}, "loewdin_charges_e": {"P32": 0.04, "mean of all atoms": 0.03}, "moments_muB": {"cell": 1.0}, "gap_eV": {"r²SCAN+rVV10": 0.08, "HSE06-D3(BJ)": 0.19}, "band_edges_from_the_vacuum_eV": {"HSE06-D3(BJ)": {"highest_filled": -3.18, "lowest_empty": -2.99}}, "dipole_e_Å": 0.13, "positions_Å": "Ge20 4.00 7.05 21.18; Ge28 2.01 4.23 19.25; Ge29 5.99 4.23 19.25; P32 4.00 5.64 19.23; Ge44 4.00 7.07 17.25"}, {"state": "P in the fourth atomic layer", "formula": "Ge₁₀₇PH₂₄", "forms_relaxed_by_dft": 1, "bonded_neighbours_Å": {"P44": "Ge32 2.43, Ge47 2.44, Ge56 2.44, Ge46 2.44"}, "loewdin_charges_e": {"P44": 0.04, "mean of all atoms": 0.03}, "moments_muB": {"cell": 0.99}, "gap_eV": {"r²SCAN+rVV10": 0.08, "HSE06-D3(BJ)": 0.18}, "band_edges_from_the_vacuum_eV": {"HSE06-D3(BJ)": {"highest_filled": -3.24, "lowest_empty": -3.07}}, "dipole_e_Å": 0.06, "positions_Å": "Ge32 4.00 5.67 19.22; P44 4.00 7.07 17.24; Ge46 2.01 8.48 17.24; Ge47 5.98 8.48 17.24; Ge56 4.00 5.66 15.25"}, {"state": "P in the sixth atomic layer", "formula": "Ge₁₀₇PH₂₄", "forms_relaxed_by_dft": 1, "bonded_neighbours_Å": {"P68": "Ge80 2.43, Ge56 2.43, Ge70 2.44, Ge71 2.44"}, "loewdin_charges_e": {"P68": 0.04, "mean of all atoms": 0.03}, "moments_muB": {"cell": 0.99}, "gap_eV": {"r²SCAN+rVV10": 0.08, "HSE06-D3(BJ)": 0.18}, "band_edges_from_the_vacuum_eV": {"HSE06-D3(BJ)": {"highest_filled": -3.31, "lowest_empty": -3.13}}, "dipole_e_Å": -0.05, "positions_Å": "Ge56 4.00 5.67 15.22; P68 4.00 7.06 13.23; Ge70 2.01 8.48 13.24; Ge71 5.99 8.48 13.24; Ge80 4.00 5.66 11.24"}, {"state": "P in the top atomic layer, without that site's H", "formula": "Ge₁₀₇PH₂₃", "forms_relaxed_by_dft": 1, "bonded_neighbours_Å": {"P8": "Ge20 2.35, Ge4 2.36, Ge5 2.36"}, "loewdin_charges_e": {"P8": -0.11, "mean of all atoms": 0.03}, "gap_eV": {"r²SCAN+rVV10": 1.45, "HSE06-D3(BJ)": 1.81}, "band_edges_from_the_vacuum_eV": {"r²SCAN+rVV10": {"highest_filled": -4.7, "lowest_empty": -3.26}, "HSE06-D3(BJ)": {"highest_filled": -4.86, "lowest_empty": -3.05}}, "dipole_e_Å": -0.04, "positions_Å": "Ge4 2.14 4.37 23.12; Ge5 5.86 4.37 23.12; P8 4.00 5.83 23.26; Ge20 4.00 7.01 21.23"}, {"state": "H₂ in the gas", "formula": "H₂", "bonded_neighbours_Å": {"H1": "H2 0.74"}, "loewdin_charges_e": {"H1": 0.04, "mean of all atoms": 0.04}, "homo_lumo_gap_eV": {"r²SCAN+rVV10": 10.91, "HSE06-D3(BJ)": 11.48}}]}, "run_times": ["r²SCAN+rVV10 relaxation in our DFT code, with the learned potential PET-MAD choosing the steps, 5 runs (132 atoms): 257 to 542 s each on 32 vCPUs (AMD EPYC, Intel Xeon).", "r²SCAN+rVV10 single point in our DFT code, with a search for lower electronic states, 5 runs (132 atoms): 294 to 486 s each on 32 vCPUs (AMD EPYC, AMD EPYC 9755, Intel Xeon).", "r²SCAN+rVV10 relaxation in our DFT code, with the learned potential PET-MAD choosing the steps (131 atoms): 141 s on 16 vCPUs (AMD EPYC).", "r²SCAN+rVV10 single point in our DFT code, with a search for lower electronic states (131 atoms): 241 s on 16 vCPUs (AMD EPYC).", "r²SCAN+rVV10 relaxation of a molecule in our DFT code, with the learned potential PET-MAD choosing the steps (2 atoms): 15 s on 8 vCPUs (AMD EPYC).", "r²SCAN+rVV10 single point of a molecule in our DFT code, with a search for lower electronic states (2 atoms): 18 s on 8 vCPUs (AMD EPYC).", "rev-vdW-DF2 single point in our DFT code, with a search for lower electronic states, 5 runs (132 atoms): 244 to 655 s each on 32 vCPUs (AMD EPYC, AMD EPYC 9755, Intel Xeon).", "RPBE single point in our DFT code, with a search for lower electronic states, 5 runs (132 atoms): 205 to 455 s each on 32 vCPUs (AMD EPYC, Intel Xeon).", "HSE06-D3(BJ) single point in our DFT code, with a search for lower electronic states, 5 runs (132 atoms): 866 to 3,627 s each on 60 vCPUs (AMD EPYC, Intel Xeon).", "rev-vdW-DF2 single point in our DFT code, with a search for lower electronic states (131 atoms): 198 s on 16 vCPUs (AMD EPYC 9R45).", "RPBE single point in our DFT code, with a search for lower electronic states (131 atoms): 190 s on 16 vCPUs (AMD EPYC).", "HSE06-D3(BJ) single point in our DFT code, with a search for lower electronic states (131 atoms): 1,540 s on 32 vCPUs (Intel Xeon).", "ωB97M-V single point in our DFT code, with a search for lower electronic states (131 atoms): 6,225 s on 32 vCPUs (AMD EPYC 9755).", "rev-vdW-DF2 single point of a molecule in our DFT code, with a search for lower electronic states (2 atoms): 9 s on 8 vCPUs (AMD EPYC).", "RPBE single point of a molecule in our DFT code, with a search for lower electronic states (2 atoms): 6 s on 8 vCPUs (AMD EPYC).", "HSE06-D3(BJ) single point of a molecule in our DFT code, with a search for lower electronic states (2 atoms): 9 s on 8 vCPUs (AMD EPYC).", "ωB97M-V single point of a molecule in our DFT code, with a search for lower electronic states (2 atoms): 22 s on 8 vCPUs (AMD EPYC)."]}